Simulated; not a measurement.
{"series": "exchange with a surface group, as the crystal changes (reaction: SiH₄(g) + Cl* → SiH₃* + HCl(g); face: (110); cover of the other sites: Cl)", "what_changes": "the crystal", "about": "These values are gathered from the members' own records, and the series may have further members that aren't given here. A pair of members is compared in the methods that have both. The methods disagree on it if two put it in opposite orders, each by more than any stated margin, and it's otherwise too close to tell if one is within that margin. Signs are counted likewise. A percentage is null where the mean size is within the margin. Agreement between methods doesn't show that they're right.", "quantities": [{"quantity": "the barrier from the lowest earlier minimum on the surface to the saddle, in eV", "methods_and_checks": ["Plane-wave PAW DFT on slabs in the DFT code, with no zero-point terms. A learned potential proposed the structures, r²SCAN+rVV10 converged them, and any other method is a single point on those. This sort of step hasn't been checked against measurements. Where 17 of our saddles' energies from the gas were set against experiments, mostly for small molecules on silicon and metals, r²SCAN+rVV10 was off by 0.38 eV on average (70% of their mean size), and too low in 16. On the same structures the error was 0.30 eV (55%) in rev-vdW-DF2, 0.28 eV (51%) in RPBE. RPBE has no dispersion term, so can put a state that dispersion binds, as it does a large adsorbed molecule, far too high. The methods' agreement is therefore also counted without it. A value “on a cluster” is a hybrid's on the slab, corrected to the named method on a cluster that is cut from it, and so isn't independent of that hybrid's."], "members": [{"member": "Ge, at a surface Ge atom", "r²SCAN+rVV10": 2.58, "CCSD(T) on a cluster": 2.81, "HSE06-D3(BJ)": 2.57, "rev-vdW-DF2": 2.38, "RPBE": 3.19, "ωB97M-V": 2.82}, {"member": "Si, at a surface Si atom", "r²SCAN+rVV10": 3.61, "CCSD(T) on a cluster": 3.75, "HSE06-D3(BJ)": 3.53, "rev-vdW-DF2": 3.38, "RPBE": 4.25, "ωB97M-V": 3.77}], "agreement": {"margin": 0.03, "all methods but CCSD(T) on a cluster and RPBE": {"on_each_member's_sign": {"agree": 2, "disagree": 0}, "on_each_pair's_order": {"agree": 1, "disagree": 0}}, "all methods": {"on_each_member's_sign": {"agree": 2, "disagree": 0}, "on_each_pair's_order": {"agree": 1, "disagree": 0}}, "HSE06-D3(BJ) against r²SCAN+rVV10": {"on_each_member's_sign": {"agree": 2, "disagree": 0}, "on_each_pair's_order": {"agree": 1, "disagree": 0}, "mean_difference": -0.045, "mean_absolute_difference_as_percent_of_the_mean_size": 1.5, "mean_absolute_difference_in_changes_between_members_as_percent_of_their_mean_size": 6.8}, "rev-vdW-DF2 against r²SCAN+rVV10": {"on_each_member's_sign": {"agree": 2, "disagree": 0}, "on_each_pair's_order": {"agree": 1, "disagree": 0}, "mean_difference": -0.215, "mean_absolute_difference_as_percent_of_the_mean_size": 6.9, "mean_absolute_difference_in_changes_between_members_as_percent_of_their_mean_size": 2.9}, "ωB97M-V against r²SCAN+rVV10": {"on_each_member's_sign": {"agree": 2, "disagree": 0}, "on_each_pair's_order": {"agree": 1, "disagree": 0}, "mean_difference": 0.2, "mean_absolute_difference_as_percent_of_the_mean_size": 6.5, "mean_absolute_difference_in_changes_between_members_as_percent_of_their_mean_size": 7.8}, "CCSD(T) on a cluster against r²SCAN+rVV10": {"on_each_member's_sign": {"agree": 2, "disagree": 0}, "on_each_pair's_order": {"agree": 1, "disagree": 0}, "mean_difference": 0.185, "mean_absolute_difference_as_percent_of_the_mean_size": 6.0, "mean_absolute_difference_in_changes_between_members_as_percent_of_their_mean_size": 8.7}, "RPBE against r²SCAN+rVV10": {"on_each_member's_sign": {"agree": 2, "disagree": 0}, "on_each_pair's_order": {"agree": 1, "disagree": 0}, "mean_difference": 0.625, "mean_absolute_difference_as_percent_of_the_mean_size": 20.2, "mean_absolute_difference_in_changes_between_members_as_percent_of_their_mean_size": 2.9}}}, {"quantity": "the largest rise on the whole way from the reactants to the products, any desorption included, in eV", "methods_and_checks": ["Plane-wave PAW DFT on slabs in the DFT code, with no zero-point terms. A learned potential proposed the structures, r²SCAN+rVV10 converged them, and any other method is a single point on those. This sort of step hasn't been checked against measurements. Where 17 of our saddles' energies from the gas were set against experiments, mostly for small molecules on silicon and metals, r²SCAN+rVV10 was off by 0.38 eV on average (70% of their mean size), and too low in 16. On the same structures the error was 0.30 eV (55%) in rev-vdW-DF2, 0.28 eV (51%) in RPBE. RPBE has no dispersion term, so can put a state that dispersion binds, as it does a large adsorbed molecule, far too high. The methods' agreement is therefore also counted without it. A value “on a cluster” is a hybrid's on the slab, corrected to the named method on a cluster that is cut from it, and so isn't independent of that hybrid's."], "members": [{"member": "Ge, at a surface Ge atom", "r²SCAN+rVV10": 2.58, "CCSD(T) on a cluster": 2.81, "HSE06-D3(BJ)": 2.57, "rev-vdW-DF2": 2.38, "RPBE": 3.24, "ωB97M-V": 2.82}, {"member": "Si, at a surface Si atom", "r²SCAN+rVV10": 3.61, "CCSD(T) on a cluster": 3.75, "HSE06-D3(BJ)": 3.53, "rev-vdW-DF2": 3.38, "RPBE": 4.33, "ωB97M-V": 3.77}], "agreement": {"margin": 0.03, "all methods but CCSD(T) on a cluster and RPBE": {"on_each_member's_sign": {"agree": 2, "disagree": 0}, "on_each_pair's_order": {"agree": 1, "disagree": 0}}, "all methods": {"on_each_member's_sign": {"agree": 2, "disagree": 0}, "on_each_pair's_order": {"agree": 1, "disagree": 0}}, "HSE06-D3(BJ) against r²SCAN+rVV10": {"on_each_member's_sign": {"agree": 2, "disagree": 0}, "on_each_pair's_order": {"agree": 1, "disagree": 0}, "mean_difference": -0.045, "mean_absolute_difference_as_percent_of_the_mean_size": 1.5, "mean_absolute_difference_in_changes_between_members_as_percent_of_their_mean_size": 6.8}, "rev-vdW-DF2 against r²SCAN+rVV10": {"on_each_member's_sign": {"agree": 2, "disagree": 0}, "on_each_pair's_order": {"agree": 1, "disagree": 0}, "mean_difference": -0.215, "mean_absolute_difference_as_percent_of_the_mean_size": 6.9, "mean_absolute_difference_in_changes_between_members_as_percent_of_their_mean_size": 2.9}, "ωB97M-V against r²SCAN+rVV10": {"on_each_member's_sign": {"agree": 2, "disagree": 0}, "on_each_pair's_order": {"agree": 1, "disagree": 0}, "mean_difference": 0.2, "mean_absolute_difference_as_percent_of_the_mean_size": 6.5, "mean_absolute_difference_in_changes_between_members_as_percent_of_their_mean_size": 7.8}, "CCSD(T) on a cluster against r²SCAN+rVV10": {"on_each_member's_sign": {"agree": 2, "disagree": 0}, "on_each_pair's_order": {"agree": 1, "disagree": 0}, "mean_difference": 0.185, "mean_absolute_difference_as_percent_of_the_mean_size": 6.0, "mean_absolute_difference_in_changes_between_members_as_percent_of_their_mean_size": 8.7}, "RPBE against r²SCAN+rVV10": {"on_each_member's_sign": {"agree": 2, "disagree": 0}, "on_each_pair's_order": {"agree": 1, "disagree": 0}, "mean_difference": 0.69, "mean_absolute_difference_as_percent_of_the_mean_size": 22.3, "mean_absolute_difference_in_changes_between_members_as_percent_of_their_mean_size": 5.8}}}, {"quantity": "the saddle's energy from the gas, in eV", "methods_and_checks": ["Plane-wave PAW DFT on slabs in the DFT code, with no zero-point terms. A learned potential proposed the structures, r²SCAN+rVV10 converged them, and any other method is a single point on those. This sort of step hasn't been checked against measurements. Where 17 of our saddles' energies from the gas were set against experiments, mostly for small molecules on silicon and metals, r²SCAN+rVV10 was off by 0.38 eV on average (70% of their mean size), and too low in 16. On the same structures the error was 0.30 eV (55%) in rev-vdW-DF2, 0.28 eV (51%) in RPBE. RPBE has no dispersion term, so can put a state that dispersion binds, as it does a large adsorbed molecule, far too high. The methods' agreement is therefore also counted without it. A value “on a cluster” is a hybrid's on the slab, corrected to the named method on a cluster that is cut from it, and so isn't independent of that hybrid's."], "members": [{"member": "Ge, at a surface Ge atom", "r²SCAN+rVV10": 2.38, "CCSD(T) on a cluster": 2.61, "HSE06-D3(BJ)": 2.4, "rev-vdW-DF2": 2.11, "RPBE": 3.24, "ωB97M-V": 2.62}, {"member": "Si, at a surface Si atom", "r²SCAN+rVV10": 3.45, "CCSD(T) on a cluster": 3.57, "HSE06-D3(BJ)": 3.33, "rev-vdW-DF2": 3.22, "RPBE": 4.33, "ωB97M-V": 3.58}], "agreement": {"margin": 0.03, "all methods but CCSD(T) on a cluster and RPBE": {"on_each_member's_sign": {"agree": 2, "disagree": 0}, "on_each_pair's_order": {"agree": 1, "disagree": 0}}, "all methods": {"on_each_member's_sign": {"agree": 2, "disagree": 0}, "on_each_pair's_order": {"agree": 1, "disagree": 0}}, "HSE06-D3(BJ) against r²SCAN+rVV10": {"on_each_member's_sign": {"agree": 2, "disagree": 0}, "on_each_pair's_order": {"agree": 1, "disagree": 0}, "mean_difference": -0.05, "mean_absolute_difference_as_percent_of_the_mean_size": 2.4, "mean_absolute_difference_in_changes_between_members_as_percent_of_their_mean_size": 13.1}, "rev-vdW-DF2 against r²SCAN+rVV10": {"on_each_member's_sign": {"agree": 2, "disagree": 0}, "on_each_pair's_order": {"agree": 1, "disagree": 0}, "mean_difference": -0.25, "mean_absolute_difference_as_percent_of_the_mean_size": 8.6, "mean_absolute_difference_in_changes_between_members_as_percent_of_their_mean_size": 3.7}, "ωB97M-V against r²SCAN+rVV10": {"on_each_member's_sign": {"agree": 2, "disagree": 0}, "on_each_pair's_order": {"agree": 1, "disagree": 0}, "mean_difference": 0.185, "mean_absolute_difference_as_percent_of_the_mean_size": 6.3, "mean_absolute_difference_in_changes_between_members_as_percent_of_their_mean_size": 10.3}, "CCSD(T) on a cluster against r²SCAN+rVV10": {"on_each_member's_sign": {"agree": 2, "disagree": 0}, "on_each_pair's_order": {"agree": 1, "disagree": 0}, "mean_difference": 0.175, "mean_absolute_difference_as_percent_of_the_mean_size": 6.0, "mean_absolute_difference_in_changes_between_members_as_percent_of_their_mean_size": 10.3}, "RPBE against r²SCAN+rVV10": {"on_each_member's_sign": {"agree": 2, "disagree": 0}, "on_each_pair's_order": {"agree": 1, "disagree": 0}, "mean_difference": 0.87, "mean_absolute_difference_as_percent_of_the_mean_size": 29.8, "mean_absolute_difference_in_changes_between_members_as_percent_of_their_mean_size": 1.9}}}, {"quantity": "the adsorption energy, in eV", "methods_and_checks": ["Plane-wave PAW DFT on slabs in the DFT code, with no zero-point terms. A learned potential proposed the structures, r²SCAN+rVV10 converged them, and any other method is a single point on those. This sort of step hasn't been checked against measurements. Where 17 of our saddles' energies from the gas were set against experiments, mostly for small molecules on silicon and metals, r²SCAN+rVV10 was off by 0.38 eV on average (70% of their mean size), and too low in 16. On the same structures the error was 0.30 eV (55%) in rev-vdW-DF2, 0.28 eV (51%) in RPBE. RPBE has no dispersion term, so can put a state that dispersion binds, as it does a large adsorbed molecule, far too high. The methods' agreement is therefore also counted without it. A value “on a cluster” is a hybrid's on the slab, corrected to the named method on a cluster that is cut from it, and so isn't independent of that hybrid's."], "members": [{"member": "Ge, at a surface Ge atom", "r²SCAN+rVV10": -0.2, "CCSD(T) on a cluster": -0.2, "HSE06-D3(BJ)": -0.17, "rev-vdW-DF2": -0.27, "RPBE": 0.04, "ωB97M-V": -0.2}, {"member": "Si, at a surface Si atom", "r²SCAN+rVV10": -0.15, "CCSD(T) on a cluster": -0.18, "HSE06-D3(BJ)": -0.2, "rev-vdW-DF2": -0.16, "RPBE": 0.08, "ωB97M-V": -0.19}], "agreement": {"margin": 0.03, "all methods but CCSD(T) on a cluster and RPBE": {"on_each_member's_sign": {"agree": 2, "disagree": 0}, "on_each_pair's_order": {"agree": 0, "disagree": 0, "too_close_to_tell": 1}}, "all methods": {"on_each_member's_sign": {"agree": 0, "disagree": 2}, "on_each_pair's_order": {"agree": 0, "disagree": 0, "too_close_to_tell": 1}}, "HSE06-D3(BJ) against r²SCAN+rVV10": {"on_each_member's_sign": {"agree": 2, "disagree": 0}, "on_each_pair's_order": {"agree": 0, "disagree": 0, "too_close_to_tell": 1}, "mean_difference": -0.01, "mean_absolute_difference_as_percent_of_the_mean_size": 22.9, "mean_absolute_difference_in_changes_between_members_as_percent_of_their_mean_size": 160.0}, "rev-vdW-DF2 against r²SCAN+rVV10": {"on_each_member's_sign": {"agree": 2, "disagree": 0}, "on_each_pair's_order": {"agree": 1, "disagree": 0}, "mean_difference": -0.04, "mean_absolute_difference_as_percent_of_the_mean_size": 22.9, "mean_absolute_difference_in_changes_between_members_as_percent_of_their_mean_size": 120.0}, "ωB97M-V against r²SCAN+rVV10": {"on_each_member's_sign": {"agree": 2, "disagree": 0}, "on_each_pair's_order": {"agree": 0, "disagree": 0, "too_close_to_tell": 1}, "mean_difference": -0.02, "mean_absolute_difference_as_percent_of_the_mean_size": 11.4, "mean_absolute_difference_in_changes_between_members_as_percent_of_their_mean_size": 80.0}, "CCSD(T) on a cluster against r²SCAN+rVV10": {"on_each_member's_sign": {"agree": 2, "disagree": 0}, "on_each_pair's_order": {"agree": 0, "disagree": 0, "too_close_to_tell": 1}, "mean_difference": -0.015, "mean_absolute_difference_as_percent_of_the_mean_size": 8.6, "mean_absolute_difference_in_changes_between_members_as_percent_of_their_mean_size": 60.0}, "RPBE against r²SCAN+rVV10": {"on_each_member's_sign": {"agree": 0, "disagree": 2}, "on_each_pair's_order": {"agree": 1, "disagree": 0}, "mean_difference": 0.235, "mean_absolute_difference_as_percent_of_the_mean_size": 134.3, "mean_absolute_difference_in_changes_between_members_as_percent_of_their_mean_size": 20.0}}}, {"quantity": "the reaction energy, in eV", "methods_and_checks": ["Plane-wave PAW DFT on slabs in the DFT code, with no zero-point terms. A learned potential proposed the structures, r²SCAN+rVV10 converged them, and any other method is a single point on those. This sort of step hasn't been checked against measurements. Where 17 of our saddles' energies from the gas were set against experiments, mostly for small molecules on silicon and metals, r²SCAN+rVV10 was off by 0.38 eV on average (70% of their mean size), and too low in 16. On the same structures the error was 0.30 eV (55%) in rev-vdW-DF2, 0.28 eV (51%) in RPBE. RPBE has no dispersion term, so can put a state that dispersion binds, as it does a large adsorbed molecule, far too high. The methods' agreement is therefore also counted without it. A value “on a cluster” is a hybrid's on the slab, corrected to the named method on a cluster that is cut from it, and so isn't independent of that hybrid's."], "members": [{"member": "Ge, at a surface Ge atom", "r²SCAN+rVV10": 0.07, "CCSD(T) on a cluster": -0.04, "HSE06-D3(BJ)": 0.03, "rev-vdW-DF2": -0.06, "RPBE": 0.18, "ωB97M-V": 0.02}, {"member": "Si, at a surface Si atom", "r²SCAN+rVV10": 0.67, "CCSD(T) on a cluster": 0.55, "HSE06-D3(BJ)": 0.58, "rev-vdW-DF2": 0.59, "RPBE": 0.8, "ωB97M-V": 0.61}], "agreement": {"margin": 0.03, "all methods but CCSD(T) on a cluster and RPBE": {"on_each_member's_sign": {"agree": 1, "disagree": 1}, "on_each_pair's_order": {"agree": 1, "disagree": 0}}, "all methods": {"on_each_member's_sign": {"agree": 1, "disagree": 1}, "on_each_pair's_order": {"agree": 1, "disagree": 0}}, "HSE06-D3(BJ) against r²SCAN+rVV10": {"on_each_member's_sign": {"agree": 1, "disagree": 0, "too_close_to_tell": 1}, "on_each_pair's_order": {"agree": 1, "disagree": 0}, "mean_difference": -0.065, "mean_absolute_difference_as_percent_of_the_mean_size": 17.6, "mean_absolute_difference_in_changes_between_members_as_percent_of_their_mean_size": 8.3}, "rev-vdW-DF2 against r²SCAN+rVV10": {"on_each_member's_sign": {"agree": 1, "disagree": 1}, "on_each_pair's_order": {"agree": 1, "disagree": 0}, "mean_difference": -0.105, "mean_absolute_difference_as_percent_of_the_mean_size": 28.4, "mean_absolute_difference_in_changes_between_members_as_percent_of_their_mean_size": 8.3}, "ωB97M-V against r²SCAN+rVV10": {"on_each_member's_sign": {"agree": 1, "disagree": 0, "too_close_to_tell": 1}, "on_each_pair's_order": {"agree": 1, "disagree": 0}, "mean_difference": -0.055, "mean_absolute_difference_as_percent_of_the_mean_size": 14.9, "mean_absolute_difference_in_changes_between_members_as_percent_of_their_mean_size": 1.7}, "CCSD(T) on a cluster against r²SCAN+rVV10": {"on_each_member's_sign": {"agree": 1, "disagree": 1}, "on_each_pair's_order": {"agree": 1, "disagree": 0}, "mean_difference": -0.115, "mean_absolute_difference_as_percent_of_the_mean_size": 31.1, "mean_absolute_difference_in_changes_between_members_as_percent_of_their_mean_size": 1.7}, "RPBE against r²SCAN+rVV10": {"on_each_member's_sign": {"agree": 2, "disagree": 0}, "on_each_pair's_order": {"agree": 1, "disagree": 0}, "mean_difference": 0.12, "mean_absolute_difference_as_percent_of_the_mean_size": 32.4, "mean_absolute_difference_in_changes_between_members_as_percent_of_their_mean_size": 3.3}}}]}